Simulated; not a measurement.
{"formula": "NdCrO4Cl", "space_group": "C2/m", "property": "refractive index and optical absorption", "method": {"name": "r²SCAN by independent particles, moved to HSE06's gap, without excitons, local fields, phonons or spin–orbit coupling", "program": "our DFT code", "known_error": "We have no test with 4f electrons held in the core, and in our tests on 54 other crystals with direct gaps over 1.2 eV, it missed the refractive index measured below the gap by 3% on average."}, "notes": ["The 4f electrons of Nd are held in the core, so every transition from or to them is missing, and the real crystal can absorb light below these onsets.", "The chromate ion also absorbs light below this gap, by an excitation within the ion, so the gap is no edge of absorption. The onsets and the Abbe number are then too high, and the index too low.", "The onsets share the error of HSE06's gap. We have no test on chromates, and in our tests on 35 oxides of other early transition metals with wide gaps, HSE06 lay 1.0 eV above the measured edge of absorption on average.", "Coordinates of k are in the reciprocal axes of the conventional cell.", "The remaining notes are on the crystal's structure and ground state.", "Nd is calculated as trivalent, with its 4f electrons held in the core, so their moment and levels are left out. Its PAW file is pslibrary's, regenerated with an added f projector that was set by agreement with VASP.", "The gap in r²SCAN is typically 20 to 30% too narrow, by our tests."], "structure": {"cell": {"a": 10.155, "b": 7.341, "c": 6.75, "beta": 104.57}, "sites": [["Nd", "4i", 0.2253, 0, 0.1214], ["Cr", "4i", 0.3623, 0, 0.7348], ["Cl", "4i", 0.0186, 0, 0.7592], ["O", "4i", 0.2862, 0, 0.4943], ["O", "4i", 0.475, 0, 0.2365], ["O", "8j", 0.1848, 0.3229, 0.1441]], "relaxed_in": "r²SCAN", "starting_structure": "a calculated one from the Alexandria database"}, "values": {"refractive_index_at_long_wavelengths": 2.04, "electronic_permittivity": 4.17, "refractive_index_at_589_nm": 2.14, "refractive_index_at_589_nm_by_polarisation": {"along b": 2.02, "at 7° from c": 2.17, "nearly perpendicular to the bc plane": 2.21}, "birefringence_at_long_wavelengths": 0.167, "birefringence_at_589_nm": 0.193, "abbe_number": 14, "onset_of_direct_absorption_at_1_per_μm_eV": 3.28, "onset_above_band_gap_eV": 0.58, "onset_of_direct_absorption_at_10_per_μm_eV": 3.62, "direct_absorption_at_589_nm_per_μm": 0, "efficiency_of_an_ideal_solar_cell_0.5_μm_thick_by_direct_absorption_percent": 2.4}, "ground_state": {"method": "r²SCAN", "program": "our DFT code", "energy_above_hull_meV_per_atom": 0, "magnetic_order_without_4f_moments": "none"}, "notes_on_the_results": {"notes": ["Every transition is moved up by 0.93 eV, which makes the least direct gap 3.05 eV, as in HSE06. The band gap in HSE06 is 2.71 eV, and without phonons nothing is absorbed between the two.", "The transition across r²SCAN's least direct gap, at a point near k = (0.18, 0.42, 0), is forbidden or nearly so: its Kane energy 2|p|²/m is under 0.01 eV. The first transition at that point whose mean Kane energy is 1 eV or more lies 3.02 eV higher.", "Some polarisation reaches 1 per μm at 3.21 eV, and at 3.31 eV all of them do, a spread of 0.10 eV. The first polarisation lies at 5° from a and the last at 3° from c, 83° apart.", "Up to 10 eV, the mean ε₂, smoothed by 0.1 eV, has peaks of 3.8 at 4.7 eV, 4.8 at 6.1 eV, 5.7 at 8.0 eV and 4.8 at 9.5 eV.", "Sunlight (AM1.5G) offers 3.9 mA/cm² above the band gap of 2.71 eV, of which a film 500 nm thick on a mirror, with no reflection at its front, absorbs 1.1 by direct transitions. With only the radiative loss of a perfect absorber with that gap, a film's efficiency would be 2.4%. With so indirect a gap a real film also absorbs with a phonon's help, as silicon does, and could be far more efficient."]}, "run_times": {"this_property": ["Our DFT code, HSE06 single point with band energies (14 atoms, 45 k-points, bands at 9 k-points): 2.9 min on 16 vCPUs (Intel Xeon).", "Our DFT code, r²SCAN single point with independent-particle optics (14 atoms, 72 k-points, 126 bands, k·p interpolation between the k-points): 2.1 min on 4 vCPUs (Intel Xeon).", "Our DFT code, r²SCAN single point with independent-particle optics (14 atoms, 72 k-points, 1 k-point for the optics, 42 empty bands): 47 s on 4 vCPUs (Intel Xeon).", "Together these used 58 vCPU-minutes."]}}